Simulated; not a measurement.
{"material": "amorphous Al₂O₃", "defect": "interstitial K", "method": "These results are calculated by density functional theory, in the hybrid HSE06 unless a key names another functional. The film is modelled by 6 periodic cells, with no surface, which were chosen from 8 for a low energy and a wide gap. First the learned potential PET-MAD-S 1.6 quenched them from the melt at about 60 K/ps, with springs to keep hot anions from pairing. r²SCAN then aged each by keeping whichever of over 100 local disturbances lowered it, and r²SCAN+rVV10 relaxed it to zero stress. Plain r²SCAN then relaxed its atoms once more. Each site is a random hollow of a cell. The film only relaxes about the defect, and isn't melted or annealed with it, so an impurity that was there during growth may be bonded otherwise. The search can move the defect by a bond or more, and to another place at each charge. Our plane-wave PAW DFT code relaxed each charge at fixed volume and spin, first in r²SCAN (500 eV) from distorted starts and from the neighbouring charges' structures, and then in HSE06 (450 eV) from the best of those, at the k-point (¼, ¼, ¼), with Γ too for the band edges. Spin–orbit coupling and zero-point motion are left out. Charged cells have Kumagai and Oba's correction, and vertical levels that of Gake et al., both in our own code, with the film's dielectric constants from perturbation theory in r²SCAN, at Γ in one to three of its cells.", "known_error": "In our tests, mostly on vacancies, H and main-group guests in oxides and nitrides, a site's thermodynamic level in HSE06 moved by 0.05 eV in VASP at the same structures (root mean square), by 0.2 in a cell four times as large, and by 0.2 with 60% more starts, which moved a mean of six sites by 0.1. Most hardly moved, and a few by 1 eV or more. Those starts moved HSE06's vertical levels by 0.4 eV, and formation energies in both HSE06 and r²SCAN by 0.2, apart from two sites in Si₃N₄. Where we compared them, HSE06's gaps of such cells lay from about 1.5 eV under measured ones (SiO₂ and AlN) to about 1 over (Nb₂O₅), so whether a level near an edge is in a real film's gap isn't settled.", "check_against_measurements": "In HSE06, eleven vertical levels in amorphous oxides were 0.9 eV from measured absorption, photoemission and detrapping energies (root mean square), which misses our bar of 0.6, though an absorption also has the attraction that these leave out. The error in a change was 1.2 eV, against 2.1 for predicting none. HSE06's thermodynamic levels in two silicate glasses failed against redox potentials in melts: under 80% of pairs were in order, and changes were worse than predicting none. A melt compensates each charge and these cells don't, and the errors follow the defect's charge, by about 1 eV for each unit.", "definitions": "A level is the Fermi level at which two relaxed charges are equal in energy, whatever barrier lies between them. A vertical level keeps the atoms of its first charge, and has no attraction between electron and hole. Each method's edges are its own highest filled and lowest empty levels of the same cell with nothing added. They can be tail states, and they and the film's own traps can lie on the miscoordinated atoms that a fast quench leaves. U is the level at which a charge gains an electron less that at which it loses one. It is given only at sites where every carrier is on or beside the defect, and the spin on the K changes in both steps with no bond between anions made or broken, so its mean needn't be the difference of the mean levels. A carrier counts as spread if under about half of it lies in a sphere of 15 atoms' volume. So small a cell can't hold a shallow, hydrogen-like state. A state with no unpaired electron is spin-restricted. Each method has its own state of each charge, which is the lowest that it found, except that one with a spread carrier has to be 0.7 eV lower to count, and one with a carrier trapped elsewhere 0.5 eV. Charges that weren't tried can be lower, as the film itself can trap further carriers. A bond is any contact within 0.45 Å of the covalent radii's sum that no third atom bridges at over 80°. Formation energies have the Fermi level at the method's own valence edge, and exchange atoms with bcc K. They leave out what the glass itself gained, where undoing the defect shows a gain. If the K held all the change, its formal valence would be the charge.", "charges_tried": ["+1", "0"], "sites": 6, "levels": [{"charges": "+1/0", "above_valence_edge_in_hse06_ev": {"mean": 5.28, "standard_deviation": 0.18, "sites": 6}, "below_conduction_edge_in_hse06_ev": {"mean": 0.18, "standard_deviation": 0.06, "sites": 6}, "above_valence_edge_by_site_in_hse06_ev": [5.51, 5.37, 5.37, 5.24, 5.2, 4.99], "above_valence_edge_in_r2scan_ev": {"mean": 4.36, "standard_deviation": 0.19, "sites": 6}, "notes_on_hse06": ["At all 6 sites a carrier lies mainly on the film's atoms beyond the defect's first neighbours at charge 0, in a trap that the film has anyway or that the defect made."]}], "states_in_hse06": [{"charge": "+1", "sites_where_it_is_the_lowest_of_the_charges_tried_somewhere_in_the_gap": 6, "sites_by_unpaired_electrons": {"0": 6}, "bonds_of_the_added_K": {"O": {"mean_number": 7.8, "mean_length_angstrom": 2.61}}, "formation_energy_in_r2scan_ev": {"mean": -1.46, "standard_deviation": 1.64, "sites": 6}}, {"charge": "0", "sites_by_where_its_carriers_lie": {"some trapped elsewhere in the film": 6}, "sites_where_it_is_the_lowest_of_the_charges_tried_somewhere_in_the_gap": 6, "sites_by_unpaired_electrons": {"1": 6}, "sites_by_element_with_most_spin": {"Al": 6}, "spin_on_the_added_K_where_the_state_has_unpaired_electrons": {"mean": 0.02, "standard_deviation": 0.04, "sites": 6}, "bonds_of_the_added_K": {"O": {"mean_number": 8.0, "mean_length_angstrom": 2.62}}, "formation_energy_in_r2scan_ev": {"mean": 2.9, "standard_deviation": 1.57, "sites": 6}}], "film": {"cells": 6, "atoms_in_a_cell": {"Al": 44, "O": 66}, "atoms_of_all_its_cells_by_number_of_bonds_in_r2scan": {"Al": {"4": 123, "5": 122, "6": 19}, "O": {"2": 13, "3": 342, "4": 41}}, "density_in_r2scan_rvv10_g_per_cm3": 3.18, "static_dielectric_constant_in_r2scan": 7.95, "electronic_dielectric_constant_in_r2scan": 2.79, "gap_in_hse06_ev": 5.46, "gap_in_r2scan_ev": 4.36, "cells_found_to_trap_one_hole_stably_with_nothing_added_in_hse06": "6 of 6", "level_of_that_hole_above_valence_edge_in_hse06_ev": {"mean": 0.62, "standard_deviation": 0.25, "sites": 6}, "cells_found_to_trap_one_electron_stably_with_nothing_added_in_hse06": "0 of 6"}, "run_times": ["a batch of r²SCAN relaxations in our DFT code, 52 runs (110 to 111 atoms): 11 to 556 s each on 16 vCPUs (AMD EPYC).", "a batch of r²SCAN single points in our DFT code, 6 runs (110 atoms): 9 to 12 s each on 16 vCPUs (AMD EPYC).", "a batch of HSE06 relaxations in our DFT code, 25 runs (110 to 111 atoms): 46 to 773 s each on 16 vCPUs (AMD EPYC).", "a batch of HSE06 single points in our DFT code, 6 runs (110 atoms): 19 to 27 s each on 16 vCPUs (AMD EPYC)."]}